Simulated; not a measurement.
{"what": "Modifying a surface, as before an etch: OH replaced by Cl, on a rearranged form of hydroxylated tetragonal SrTiO₃(001), SrO-ended, with OH that bridge two Sr and lattice OH", "coverage": "1 exchange in the cell, which is 0.8 per nm², or 1/4 for each (1×1) cell of the unreconstructed face (a tetragonal cell, with twice the cubic one's area)", "series": "The coverage changes, through 1, 2, 4, 6 and 8 in the cell.", "method": "Plane-wave PAW DFT in our DFT code, with a smooth cutoff centred on 570 eV, a Γ-centred 2×2 mesh, a dipole correction, and Gaussian smearing of 0.02 eV, extrapolated to zero. Slabs and gases were relaxed in r²SCAN+rVV10. RPBE, rev-vdW-DF2 and HSE06 are single points on the r²SCAN+rVV10 structures and lattice, and of those only rev-vdW-DF2 has dispersion. The cell keeps the untreated lattice, so a modified layer can be strained. Energies have no zero-point, thermal or spin–orbit terms, and none is a barrier. Each slab's energy had a search for lower electronic states, spin-polarised ones included (a lighter one in HSE06). Each gas is the lowest of a few shapes, in each functional's own lowest spin, which needn't be the measured ground state.", "starting_surface": "Sr₂₄Ti₁₆H₁₆O₆₄, over 121.1 Å². The slab was cut from the bulk crystal, with 5 planes, of which the lowest 2 are held. Water was split on it, at places that were sought with the learned potential PET-MAD and ranked in r²SCAN+rVV10. Its back has the same ending, which is held too. This slab is the plain cut of the crystal's low-temperature form, and leaves out any reconstruction of the real face. Its octahedra have turned to tilt mainly about an axis in the plane, unlike the bare slab's. Its indices are the cubic cell's. All that, and any count in its name, describes the surface as it was first made. A further search with nothing added, on learned potentials and then in DFT, found a rearranged form, which is the start here. Its energy against the first, in eV a cell, is -0.54 in r²SCAN+rVV10, -0.67 in RPBE and -0.52 in rev-vdW-DF2. Back bonds broken: none. New ones: none. A real surface needn't have this form.", "search": "Basin hopping with short anneals, on the learned potentials PET-MAD-XS and PET-MAD-S (1.6), which have no spin, tried 5,577 structures, with the added atoms on the surface, in its bonds and beneath it. The lowest from a search that began on the surface as it was first made was a start and a candidate too. The lowest structures with other added elements were also tried here, first on a learned potential. The surface's own atoms could move, but none was added or lost beyond the exchange, which fixes only the net composition. A structure didn't count if a molecule had come off (but for a hydride that hydrogen bonds hold), if two like added atoms had bonded, if one lay among the held atoms, or if it stood over 6 Å above the starting top. DFT calculated 18 of them and relaxed 15, with PET-MAD-S choosing the optimiser's steps. The lowest in this cell needn't be the real surface's form, nor one that it can reach.", "known_errors": "This surface's values haven't been checked against measurements. On elemental metals, r²SCAN+rVV10 overbound 14 measured adatoms by a mean 12% of their bonds (0.41 eV), and RPBE erred by 5%. Against nine measured enthalpies of reactions among main-group gases, the bare electronic energies were off by a mean 2% (0.16 eV) in r²SCAN+rVV10, 8% in RPBE, 5% in rev-vdW-DF2 and 2% in HSE06. Against four of tungsten's fluorides, which also lack spin–orbit coupling, r²SCAN+rVV10 overbound by a mean 7% (0.9 eV). Removal energies haven't been checked against measurements, and aren't etch rates. They can jump by several eV between coverages, with how well the hole heals. Of about 1,600 whose remaining atoms another calculation also reached, a fifth were over 10% lower with the rest in its lowest known form. RPBE's removal energies can be far below the others'. In one test each on Si, TiN and HfO₂, relaxing the slabs in RPBE at its own volume raised them by 1, 5 and 19% (up to 0.65 eV), which closed under a fifth of that difference. A second search, twice as hard and from another seed, ended over 0.05 eV a cell above or below the first in 3 of 78 plain overlayers, and in 33 of 76 rebuilt layers. Those 33 differed by a median 3% of the mean reaction energy (0.04 eV), and four by over 10%. On the same structures and one k-point, VASP differed from our DFT code by a mean 0.7% in both 173 reaction energies (0.01 eV) and 100 removal energies (0.03 eV).", "lowest_structure_in_r²SCAN+rVV10": "The added atoms lie on the surface, and break none of its back bonds.", "reaction_energies_eV (negative is downhill)": [{"reaction": "OH(surface) + HCl(g) → Cl(surface) + H₂O(g)", "mean_from_the_starting_surface": {"r²SCAN+rVV10": -1.13, "RPBE": -1.05, "rev-vdW-DF2": -1.02, "HSE06": -1.14}, "methods_on_its_sign": "they agree"}, {"reaction": "OH(surface) + 1/2 Cl₂(g) → Cl(surface) + 1/2 O₂(g) + 1/2 H₂(g)", "mean_from_the_starting_surface": {"r²SCAN+rVV10": 0.4, "RPBE": 0.41, "rev-vdW-DF2": 0.54, "HSE06": 0.49}, "methods_on_its_sign": "they agree"}], "the_modified_layer": {"about": "All in r²SCAN+rVV10, as means over each group. For the surface's own atoms, two numbers are the values before and after the modification. Bonds are judged by distance. A back bond joins two of the starting surface's atoms, other than H and terminal groups, and counts as broken once it's 25% longer or another atom has gone into it. ICOHP (more negative for a stronger covalent bond, and not a bond energy) and the bond order ICOBI come from our DFT code's own, still provisional projection, and compare only between bonds of the same elements. Bader's charges are left out where their basins are in doubt. Löwdin's depend on the projection, and show only trends. An H on an anion can lie near enough to Sr to count as bonded to it, here and in the removals, which is only a contact.", "added_atoms": [{"atoms": "1 Cl, bonded to 2 Sr", "height_over_those_Å": 2.25, "Bader_charge_e": -0.82, "Löwdin_charge_e": -0.7, "Cl–Sr": {"length_Å": 2.99, "ICOHP_eV": -0.95, "ICOBI": 0.14}}], "lowest_and_highest_added_atom_over_the_starting_top_Å": [-0.36, -0.36], "mean_distance_to_the_nearest_like_added_atom_Å": {"Cl": 11.0}, "the_surface's_atoms": [{"atoms": "2 Sr, bonded to 1 Cl of the added atoms", "rise_Å": -0.02, "Bader_charge_e": [1.63, 1.62], "change_of_Löwdin_charge_e": -0.01, "back_bonds_an_atom": {"before": 6.0, "kept": 5.0, "lost_in_the_exchange": 1.0}, "kept_back_bonds": {"to": "O", "length_Å": [2.613, 2.597], "ICOHP_eV": [-0.72, -0.74], "ICOBI": [0.092, 0.094]}}], "broken_back_bonds_in_the_cell": 0}, "levels_eV": {"about": "The edges are the highest filled and lowest empty levels on the mesh, from the vacuum over the top face. The whole slab's are often states of its untreated back, so the upper half's take only levels with a third or more of their weight above about the starting slab's middle, and can jump by 1 eV or more as a level crosses that share. They are a thin slab's, which may be surface states, and aren't the bulk's ionisation energy or electron affinity.", "edges": {"r²SCAN+rVV10": {"before": {"whole_slab": [-4.96, -2.39], "upper_half": [-4.97, -2.39]}, "after": {"whole_slab": [-5.68, -3.11], "upper_half": [-5.68, -3.11]}}, "HSE06": {"before": {"whole_slab": [-5.65, -1.96], "upper_half": [-5.66, -1.96]}, "after": {"whole_slab": [-6.38, -2.69], "upper_half": [-6.38, -2.69]}}}, "rise_of_the_vacuum_level_over_the_held_atoms'_potential": {"r²SCAN+rVV10": 0.72, "RPBE": 0.71, "rev-vdW-DF2": 0.7, "HSE06": 0.73}}, "other_structures": {"others_that_r²SCAN+rVV10_relaxed_to_within_0.01_to_0.2_eV_a_cell": 3, "some_with_other_sites_or_bonds (which needn't be the next lowest)": [{"r²SCAN+rVV10_energy_above_this_one_eV_a_cell": 0.09, "added_atoms": "1 Cl bonded to 2 Sr. Broken bonds of the surface's own: 1. New ones: 2."}]}, "structure": {"about": "Relaxed in r²SCAN+rVV10, in Cartesian Å, and without its 92 deepest atoms.", "cell": [[11.005, 0.0, 0.0], [0.0, 11.005, 0.0], [0.0, 0.0, 32.0]], "added": ["Cl 7.02 9.49 14.53"], "others": ["H 1.63 3.87 14.88", "H 1.09 9.88 14.87", "H 6.63 4.41 14.87", "O 1.61 3.89 13.92", "O 1.15 9.86 13.92", "O 6.66 4.36 13.92", "H 8.14 8.37 13.24", "H 2.57 2.93 13.16", "H 0.19 10.83 13.15", "H 5.68 5.32 13.15", "O 8.56 7.95 12.46", "O 3.07 2.44 12.42", "O 5.18 5.80 12.42", "O 10.71 0.32 12.42", "Sr 2.78 10.93 12.32", "Sr 5.58 2.73 12.32", "Sr 2.68 5.52 12.32", "Sr 0.08 8.24 12.32", "Sr 8.27 5.43 12.32", "Sr 10.99 2.83 12.31", "O 10.83 5.68 12.28", "Sr 8.21 0.05 12.28", "O 5.34 0.17 12.28", "Sr 5.46 8.29 12.28", "O 2.92 8.07 12.28", "O 8.44 2.58 12.28"]}, "run_times": ["r²SCAN+rVV10 relaxation of the starting surface in our DFT code, with other functionals' single points, 2 runs (120 atoms): 995 to 2,414 s each on 16 vCPUs (Intel Xeon).", "r²SCAN+rVV10 relaxations of a gas in our DFT code, with other functionals' single points, 5 runs (2 to 3 atoms): 29 to 800 s each on 8 vCPUs (AMD EPYC).", "relaxations with the treatment undone, on the learned potential PET-MAD-S (1.6): 144 s on 16 vCPUs (AMD EPYC).", "HSE06 single points in our DFT code, from r²SCAN+rVV10's states, 2 runs (119 to 120 atoms): 66 to 69 s each on one H100.", "basin hopping on the learned potentials PET-MAD-XS and PET-MAD-S (1.6), 3 runs (119 atoms): 1,106 to 1,719 s each on 16 vCPUs (AMD EPYC, Intel Xeon).", "r²SCAN+rVV10 relaxations of a coverage's candidates in our DFT code, with other functionals' single points (119 atoms): 6,270 s on 16 vCPUs (Intel Xeon).", "relaxations with a learned potential, and not DFT, 2 runs (119 atoms): 1 to 2 s each on one shared H100.", "a look for atoms to remove, on the learned potential PET-MAD-S (1.6): 3 s on 16 vCPUs (Intel Xeon)."]}